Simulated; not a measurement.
{"formula": "SrCuSi4O10", "space_group": "P4/ncc", "property": "Bader charges", "method": {"name": "r²SCAN+U (U = 3 eV on Cu), with Bader's analysis of the density", "program": "our DFT code", "known_error": "In our tests on over 100 crystals, our DFT code's and VASP's mean charges of an element differed by 0.01 e in the median, and by about 0.3 e at most, in perchlorates, where our DFT code's match a calculation with all the electrons."}, "notes": ["Sites are numbered by element in the order of the structure's list, and are given only where an element's atoms differ by 0.05 e or more.", "A Bader charge is not an oxidation state: in a salt it's usually smaller, and in an alloy it also counts how the atoms share the space.", "Our own script averages the atoms' charges, and gives any maximum of the density on a bond between two like atoms of a non-metal or metalloid to those atoms.", "The remaining notes are on the crystal's structure and ground state.", "In our tests on ten oxides and oxychlorides of divalent Cu, the gap in r²SCAN with a U missed measured ones by 0.4 eV on average, and was from 1.0 too narrow to 0.4 too wide.", "r²SCAN+U can choose the wrong magnetic order, or give one to a crystal that really has none."], "caution": "The crystal's structure or ground state is in some doubt; see the notes after the results.", "values": {"mean_charges_e": {"Sr": 1.69, "Cu": 1.27, "Si": 3.35, "O": -1.64}, "charges_of_unlike_sites_e": {"O1": -1.7, "O2": -1.7, "O3": -1.54}, "mean_basin_volumes_Å3": {"Sr": 16.9, "Cu": 13.6, "Si": 2.7, "O": 17.1}}, "structure": {"origin_choice": 2, "cell": {"a": 7.386, "c": 15.656}, "sites": [["Sr", "4b", 0.75, 0.25, 0], ["Cu", "4c", 0.25, 0.25, 0.0885], ["Si", "16g", 0.0081, 0.0693, 0.3496], ["O", "8f", 0.5342, 0.4658, 0.25], ["O", "16g", -0.001, 0.2131, 0.8695], ["O", "16g", 0.0156, 0.1353, 0.0863]], "relaxed_in": "r²SCAN+U (U = 3 eV on Cu)", "starting_structure": "a measured one from the Crystallography Open Database"}, "ground_state": {"method": "r²SCAN+U", "program": "our DFT code", "energy_above_hull_meV_per_atom": 0, "magnetic_order": "ferromagnetic", "kind_of_order_is_decided_in_this_method": false}, "notes_on_the_results": {"notes": ["The remaining notes are on the crystal's structure and ground state.", "The magnetic order is undecided, since the lowest states are too close to rank with confidence."]}, "run_times": {"this_property": ["Our DFT code, r²SCAN+U single point with Bader charges (64 atoms, 75 k-points, spin-polarised): 1.7 min on 16 vCPUs (AMD EPYC)."]}}